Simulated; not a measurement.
{"formula": "CsGaCl4", "space_group": "Pnma", "property": "infrared spectrum", "method": {"name": "r²SCAN+rVV10, from the harmonic vibrations at Γ and the Born charges, with the response to a field in r²SCAN", "program": "dft", "known_error": "In our tests of r²SCAN on 200 measured infrared and Raman lines of 41 crystals, half of the frequencies were within 1.6% and nine in ten within 7%, soft ones worst, but no intensity was compared with a measurement."}, "notes": ["By symmetry, the optical modes are 11Ag + 7B1g + 11B2g + 7B3g, seen in Raman spectra alone; 10B1u + 6B2u + 10B3u, seen in infrared spectra alone; and 7Au, seen in neither.", "Only a few kinds of bond are examined in naming a mode's motion, so it may also stretch others.", "The lines are at their harmonic, transverse frequencies. Stability away from Γ wasn't calculated. Intensities are areas, averaged over directions and for a mole of the formula as it's written. A relative one has the largest as 100, and is null where symmetry forbids the line. Brackets give the direction of the field that is absorbed. Only the main shares of the kinetic energy are given.", "The remaining notes are on the crystal's structure and ground state.", "The gap of a halide in r²SCAN+rVV10 is typically 25 to 35% too narrow, by our tests."], "caution": "Some of these results are doubtful; see the notes after them.", "structure": {"cell": {"a": 11.607, "b": 7.006, "c": 9.259}, "sites": [["Cs", "4c", 0.1796, 0.25, 0.1707], ["Ga", "4c", 0.0741, 0.25, 0.6927], ["Cl", "4c", 0.2262, 0.25, 0.555], ["Cl", "4c", 0.4136, 0.25, 0.9283], ["Cl", "8d", 0.0835, 0.0002, 0.8334]], "relaxed_in": "r²SCAN+rVV10", "starting_structure": "a measured one from the Crystallography Open Database"}, "values": {"infrared_active_lines": 26, "strongest_line_cm-1": 363, "its_intensity_km_per_mol": 160, "total_intensity_km_per_mol": 637, "highest_polar_longitudinal_frequency_cm-1": 405, "lines": [{"frequency_cm-1": 13, "symmetry": "B2u (∥ b)", "relative_intensity": 6, "raman_active": false, "kinetic_energy": "Cl 72%, Cs 25%", "motion": "turns GaCl₄ groups"}, {"frequency_cm-1": 19, "symmetry": "B3u (∥ a)", "relative_intensity": 2, "raman_active": false, "kinetic_energy": "Cl 79%, Cs 19%", "motion": "turns GaCl₄ groups"}, {"frequency_cm-1": 20, "symmetry": "B3g", "relative_intensity": null, "raman_active": true, "kinetic_energy": "Cs 46%, Cl 44%"}, {"frequency_cm-1": 21, "symmetry": "Au", "relative_intensity": null, "raman_active": false, "kinetic_energy": "Cs 52%, Cl 45%"}, {"frequency_cm-1": 24, "symmetry": "Ag", "relative_intensity": null, "raman_active": true, "kinetic_energy": "Cl 73%, Cs 23%", "motion": "turns GaCl₄ groups"}, {"frequency_cm-1": 24, "symmetry": "B1u (∥ c)", "relative_intensity": 4, "raman_active": false, "kinetic_energy": "Cl 69%, Cs 19%"}, {"frequency_cm-1": 27, "symmetry": "B1g", "relative_intensity": null, "raman_active": true, "kinetic_energy": "Cs 62%, Cl 31%"}, {"frequency_cm-1": 31, "symmetry": "B2g", "relative_intensity": null, "raman_active": true, "kinetic_energy": "Cs 51%, Cl 31%, Ga 17%"}, {"frequency_cm-1": 37, "symmetry": "Ag", "relative_intensity": null, "raman_active": true, "kinetic_energy": "Cs 53%, Cl 31%, Ga 16%"}, {"frequency_cm-1": 39, "symmetry": "B1g", "relative_intensity": null, "raman_active": true, "kinetic_energy": "Cl 83%, Ga 16%"}, {"frequency_cm-1": 42, "symmetry": "Au", "relative_intensity": null, "raman_active": false, "kinetic_energy": "Cl 54%, Cs 30%, Ga 17%", "motion": "shifts GaCl₄ groups"}, {"frequency_cm-1": 44, "symmetry": "B3g", "relative_intensity": null, "raman_active": true, "kinetic_energy": "Cs 48%, Cl 34%, Ga 18%"}, {"frequency_cm-1": 46, "symmetry": "B2g", "relative_intensity": null, "raman_active": true, "kinetic_energy": "Cl 72%, Ga 15%"}, {"frequency_cm-1": 47, "symmetry": "Ag", "relative_intensity": null, "raman_active": true, "kinetic_energy": "Cs 82%, Cl 16%"}, {"frequency_cm-1": 47, "symmetry": "B3u (∥ a)", "relative_intensity": 0, "raman_active": false, "kinetic_energy": "Cs 73%, Cl 17%"}, {"frequency_cm-1": 53, "symmetry": "Au", "relative_intensity": null, "raman_active": false, "kinetic_energy": "Cl 93%", "motion": "turns GaCl₄ groups"}, {"frequency_cm-1": 55, "symmetry": "B3g", "relative_intensity": null, "raman_active": true, "kinetic_energy": "Cl 92%", "motion": "turns GaCl₄ groups"}, {"frequency_cm-1": 59, "symmetry": "B1u (∥ c)", "relative_intensity": 2, "raman_active": false, "kinetic_energy": "Cs 81%, Cl 15%"}, {"frequency_cm-1": 59, "symmetry": "B3u (∥ a)", "relative_intensity": 0, "raman_active": false, "kinetic_energy": "Cl 55%, Ga 26%, Cs 19%", "motion": "shifts GaCl₄ groups"}, {"frequency_cm-1": 59, "symmetry": "B2u (∥ b)", "relative_intensity": 4, "raman_active": false, "kinetic_energy": "Cl 79%, Cs 18%", "motion": "turns GaCl₄ groups"}, {"frequency_cm-1": 60, "symmetry": "B1g", "relative_intensity": null, "raman_active": true, "kinetic_energy": "Cl 54%, Cs 36%"}, {"frequency_cm-1": 61, "symmetry": "Ag", "relative_intensity": null, "raman_active": true, "kinetic_energy": "Cl 54%, Ga 33%", "motion": "shifts GaCl₄ groups"}, {"frequency_cm-1": 62, "symmetry": "Au", "relative_intensity": null, "raman_active": false, "kinetic_energy": "Cl 80%, Cs 15%", "motion": "turns GaCl₄ groups"}, {"frequency_cm-1": 63, "symmetry": "B2g", "relative_intensity": null, "raman_active": true, "kinetic_energy": "Cs 60%, Cl 29%"}, {"frequency_cm-1": 64, "symmetry": "B1u (∥ c)", "relative_intensity": 6, "raman_active": false, "kinetic_energy": "Cs 50%, Cl 28%, Ga 22%"}, {"frequency_cm-1": 70, "symmetry": "B1g", "relative_intensity": null, "raman_active": true, "kinetic_energy": "Cl 96%", "motion": "turns GaCl₄ groups"}, {"frequency_cm-1": 70, "symmetry": "B3g", "relative_intensity": null, "raman_active": true, "kinetic_energy": "Cl 96%", "motion": "turns GaCl₄ groups"}, {"frequency_cm-1": 70, "symmetry": "B2g", "relative_intensity": null, "raman_active": true, "kinetic_energy": "Cs 56%, Cl 29%, Ga 15%"}, {"frequency_cm-1": 73, "symmetry": "B2u (∥ b)", "relative_intensity": 3, "raman_active": false, "kinetic_energy": "Cl 75%, Cs 18%", "motion": "turns GaCl₄ groups"}, {"frequency_cm-1": 79, "symmetry": "B2g", "relative_intensity": null, "raman_active": true, "kinetic_energy": "Cl 67%, Ga 17%, Cs 16%"}, {"frequency_cm-1": 80, "symmetry": "B1u (∥ c)", "relative_intensity": 1, "raman_active": false, "kinetic_energy": "Cl 73%, Ga 19%"}, {"frequency_cm-1": 83, "symmetry": "B3u (∥ a)", "relative_intensity": 9, "raman_active": false, "kinetic_energy": "Cs 49%, Cl 36%, Ga 15%"}, {"frequency_cm-1": 90, "symmetry": "Ag", "relative_intensity": null, "raman_active": true, "kinetic_energy": "Cl 49%, Ga 26%, Cs 25%"}, {"frequency_cm-1": 116, "symmetry": "B1u (∥ c)", "relative_intensity": 2, "raman_active": false, "kinetic_energy": "Cl 96%", "motion": "bends GaCl₄ groups"}, {"frequency_cm-1": 116, "symmetry": "B2g", "relative_intensity": null, "raman_active": true, "kinetic_energy": "Cl 91%", "motion": "bends GaCl₄ groups"}, {"frequency_cm-1": 119, "symmetry": "Ag", "relative_intensity": null, "raman_active": true, "kinetic_energy": "Cl 97%", "motion": "bends GaCl₄ groups"}, {"frequency_cm-1": 120, "symmetry": "B2u (∥ b)", "relative_intensity": 1, "raman_active": false, "kinetic_energy": "Cl 99%", "motion": "bends GaCl₄ groups"}, {"frequency_cm-1": 122, "symmetry": "B3u (∥ a)", "relative_intensity": 0, "raman_active": false, "kinetic_energy": "Cl 98%", "motion": "bends GaCl₄ groups"}, {"frequency_cm-1": 123, "symmetry": "B3g", "relative_intensity": null, "raman_active": true, "kinetic_energy": "Cl 98%", "motion": "bends GaCl₄ groups"}, {"frequency_cm-1": 126, "symmetry": "Au", "relative_intensity": null, "raman_active": false, "kinetic_energy": "Cl 91%", "motion": "bends GaCl₄ groups"}, {"frequency_cm-1": 127, "symmetry": "B1g", "relative_intensity": null, "raman_active": true, "kinetic_energy": "Cl 97%", "motion": "bends GaCl₄ groups"}, {"frequency_cm-1": 139, "symmetry": "Au", "relative_intensity": null, "raman_active": false, "kinetic_energy": "Cl 75%, Ga 25%", "motion": "bends GaCl₄ groups"}, {"frequency_cm-1": 142, "symmetry": "B2u (∥ b)", "relative_intensity": 19, "raman_active": false, "kinetic_energy": "Cl 71%, Ga 29%", "motion": "bends GaCl₄ groups"}, {"frequency_cm-1": 148, "symmetry": "B1g", "relative_intensity": null, "raman_active": true, "kinetic_energy": "Cl 74%, Ga 26%", "motion": "bends GaCl₄ groups"}, {"frequency_cm-1": 150, "symmetry": "B1u (∥ c)", "relative_intensity": 17, "raman_active": false, "kinetic_energy": "Cl 74%, Ga 25%", "motion": "bends GaCl₄ groups"}, {"frequency_cm-1": 150, "symmetry": "B3g", "relative_intensity": null, "raman_active": true, "kinetic_energy": "Cl 73%, Ga 27%", "motion": "bends GaCl₄ groups"}, {"frequency_cm-1": 151, "symmetry": "B3u (∥ a)", "relative_intensity": 0, "raman_active": false, "kinetic_energy": "Cl 71%, Ga 28%", "motion": "bends GaCl₄ groups"}, {"frequency_cm-1": 151, "symmetry": "Ag", "relative_intensity": null, "raman_active": true, "kinetic_energy": "Cl 81%, Ga 18%", "motion": "bends GaCl₄ groups"}, {"frequency_cm-1": 158, "symmetry": "B3u (∥ a)", "relative_intensity": 24, "raman_active": false, "kinetic_energy": "Cl 74%, Ga 24%", "motion": "bends GaCl₄ groups"}, {"frequency_cm-1": 159, "symmetry": "Ag", "relative_intensity": null, "raman_active": true, "kinetic_energy": "Cl 74%, Ga 24%", "motion": "bends GaCl₄ groups"}, {"frequency_cm-1": 159, "symmetry": "B2g", "relative_intensity": null, "raman_active": true, "kinetic_energy": "Cl 78%, Ga 21%", "motion": "bends GaCl₄ groups"}, {"frequency_cm-1": 164, "symmetry": "B1u (∥ c)", "relative_intensity": 0, "raman_active": false, "kinetic_energy": "Cl 80%, Ga 18%", "motion": "bends GaCl₄ groups"}, {"frequency_cm-1": 165, "symmetry": "B2g", "relative_intensity": null, "raman_active": true, "kinetic_energy": "Cl 79%, Ga 21%", "motion": "bends GaCl₄ groups"}, {"frequency_cm-1": 345, "symmetry": "B3u (∥ a)", "relative_intensity": 0, "raman_active": false, "kinetic_energy": "Cl 100%", "motion": "stretches Ga–Cl symmetrically"}, {"frequency_cm-1": 346, "symmetry": "B2g", "relative_intensity": null, "raman_active": true, "kinetic_energy": "Cl 100%", "motion": "stretches Ga–Cl symmetrically"}, {"frequency_cm-1": 350, "symmetry": "Ag", "relative_intensity": null, "raman_active": true, "kinetic_energy": "Cl 99%", "motion": "stretches Ga–Cl symmetrically"}, {"frequency_cm-1": 351, "symmetry": "B1u (∥ c)", "relative_intensity": 0, "raman_active": false, "kinetic_energy": "Cl 100%", "motion": "stretches Ga–Cl symmetrically"}, {"frequency_cm-1": 363, "symmetry": "Au", "relative_intensity": null, "raman_active": false, "kinetic_energy": "Cl 64%, Ga 36%", "motion": "stretches Ga–Cl antisymmetrically"}, {"frequency_cm-1": 363, "symmetry": "B2u (∥ b)", "relative_intensity": 100, "raman_active": false, "kinetic_energy": "Cl 63%, Ga 37%", "motion": "stretches Ga–Cl antisymmetrically"}, {"frequency_cm-1": 369, "symmetry": "B1g", "relative_intensity": null, "raman_active": true, "kinetic_energy": "Cl 64%, Ga 36%", "motion": "stretches Ga–Cl antisymmetrically"}, {"frequency_cm-1": 370, "symmetry": "B3g", "relative_intensity": null, "raman_active": true, "kinetic_energy": "Cl 63%, Ga 37%", "motion": "stretches Ga–Cl antisymmetrically"}, {"frequency_cm-1": 370, "symmetry": "B1u (∥ c)", "relative_intensity": 93, "raman_active": false, "kinetic_energy": "Cl 63%, Ga 37%", "motion": "stretches Ga–Cl antisymmetrically"}, {"frequency_cm-1": 372, "symmetry": "Ag", "relative_intensity": null, "raman_active": true, "kinetic_energy": "Cl 63%, Ga 37%", "motion": "stretches Ga–Cl antisymmetrically"}, {"frequency_cm-1": 379, "symmetry": "B3u (∥ a)", "relative_intensity": 35, "raman_active": false, "kinetic_energy": "Cl 64%, Ga 36%", "motion": "stretches Ga–Cl antisymmetrically"}, {"frequency_cm-1": 384, "symmetry": "Ag", "relative_intensity": null, "raman_active": true, "kinetic_energy": "Cl 64%, Ga 36%", "motion": "stretches Ga–Cl antisymmetrically"}, {"frequency_cm-1": 384, "symmetry": "B2g", "relative_intensity": null, "raman_active": true, "kinetic_energy": "Cl 61%, Ga 39%", "motion": "stretches Ga–Cl antisymmetrically"}, {"frequency_cm-1": 385, "symmetry": "B3u (∥ a)", "relative_intensity": 63, "raman_active": false, "kinetic_energy": "Cl 64%, Ga 36%", "motion": "stretches Ga–Cl antisymmetrically"}, {"frequency_cm-1": 393, "symmetry": "B2g", "relative_intensity": null, "raman_active": true, "kinetic_energy": "Cl 63%, Ga 37%", "motion": "stretches Ga–Cl antisymmetrically"}, {"frequency_cm-1": 398, "symmetry": "B1u (∥ c)", "relative_intensity": 5, "raman_active": false, "kinetic_energy": "Cl 61%, Ga 39%", "motion": "stretches Ga–Cl antisymmetrically"}]}, "ground_state": {"method": "r²SCAN+rVV10", "program": "dft", "energy_above_hull_meV_per_atom": 0, "magnetic_order": "none"}, "notes_on_the_results": {"notes": ["The second strongest line, at 370 cm⁻¹, is 93% as strong as the strongest, so a small error could make them change places.", "The Born charges, as means over directions and each element's atoms, are 1.34 for Cs, 2.43 for Ga and −0.94 for Cl. A line's dipole needn't follow from the mean Born charges, since their principal values run from −1.60 to −0.58 for Cl.", "The polar mode at 13 cm⁻¹ is so soft that a small error in the forces would move it far.", "The lowest vibration at Γ, at 13 cm⁻¹, is too near zero to tell whether the crystal would distort."]}, "run_times": {"this_property": ["r²SCAN+rVV10 finite-difference Γ-point phonons with their ground state (24 atoms, 18 k-points): 3.4 min on 16 vCPUs (Intel Xeon).", "r²SCAN DFPT permittivity and Born charges with their ground state (24 atoms, 18 k-points, further k-points of its own for the field's response): 39 s on 16 vCPUs (AMD EPYC).", "Together these used 65 vCPU-minutes."]}}